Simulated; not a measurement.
{"formula": "RbCa2Ta3O10", "space_group": "P4/mmm", "property": "large polarons", "method": {"name": "r²SCAN, by Fröhlich's model and Feynman's solution of it, from the band masses, the Born charges and the vibrations at Γ", "program": "dft", "known_error": "In our tests on six simple semiconductors and halides, the electrons' coupling lay within 20% of the value that follows from measurements in five (listed by Devreese, arXiv:cond-mat/0004497) and was half of it in CuCl (whose measured phonon we took from memory), and holes, edges of d or f bands and compounds of Pb, Bi or Po weren't tested."}, "notes": ["The values leave out spin–orbit coupling.", "The remaining notes are on the crystal's structure and ground state.", "The gap in r²SCAN is typically 20 to 30% too narrow, by our tests."], "caution": "Some of these results are doubtful; see the notes after them.", "values": {"electron_frohlich_coupling": null, "electron_polaron_binding_meV": null, "electron_polaron_mass_m_e": null, "hole_frohlich_coupling": null, "hole_polaron_binding_meV": null, "hole_polaron_mass_m_e": null, "mean_longitudinal_polar_phonon_meV": null}, "structure": {"cell": {"a": 3.902, "c": 15.117}, "sites": [["Rb", "1a", 0, 0, 0], ["Ca", "2g", 0, 0, 0.3501], ["Ta", "1d", 0.5, 0.5, 0.5], ["Ta", "2h", 0.5, 0.5, 0.219], ["O", "2e", 0, 0.5, 0.5], ["O", "2h", 0.5, 0.5, 0.1014], ["O", "2h", 0.5, 0.5, 0.371], ["O", "4i", 0, 0.5, 0.2472]], "relaxed_in": "r²SCAN", "starting_structure": "a measured one from the Crystallography Open Database"}, "ground_state": {"method": "r²SCAN", "program": "dft", "energy_above_hull_meV_per_atom": 38, "magnetic_order": "none"}, "notes_on_the_results": {"notes": ["A vibration at Γ is imaginary, at 79i cm⁻¹, so the crystal would distort. That vibration's kinetic energy is 68% O and 28% Ca. The model can't be solved with that vibration. ε∞, which doesn't depend on the vibrations, is 3.84."]}, "run_times": {"this_property": ["r²SCAN DFPT Γ-point phonons, permittivity and Born charges with their ground state (16 atoms, 36 k-points, further k-points of its own for the field's response): 53 s on 4 vCPUs (Intel Xeon 6975P-C).", "r²SCAN single point with band energies, 2 runs (16 atoms, 36 k-points, bands at 49 k-points): 17 to 23 s each on 4 vCPUs (AMD EPYC).", "Together these used 6.2 vCPU-minutes."]}}